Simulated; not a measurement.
{"series": "iPr-amd* → CH3CH(CH3)NC(CH3)NC(CH3)CH3* + H* (iPr-amd is N,N'-diisopropylacetamidinate, C8H17N2), on the clean faces of conductors", "what_changes": "the face", "about": "These values are gathered from the members' own records, and the series may have further members that aren't given here. A pair of members is compared in the methods that have both. The methods disagree on it if two put it in opposite orders, each by more than any stated margin, and it's otherwise too close to tell if one is within that margin. Signs are counted likewise. A percentage is null where the mean size is within the margin. Agreement between methods doesn't show that they're right.", "quantities": [{"quantity": "the reaction's energy, in eV", "methods_and_checks": ["Plane-wave PAW DFT. rev-vdW-DF2 made the structures and vibrations, from starts that learned potentials proposed, and r²SCAN+rVV10, optB88-vdW and RPBE are single points on those structures. optB88-vdW is close kin to rev-vdW-DF2, so their agreement shows little, and RPBE has no dispersion, so it binds large fragments too weakly. A star marks what is adsorbed. Each fragment is alone in its cell on a clean face, where a film that grows is crowded and rough. Energies are electronic, with no zero-point energy unless they say so. Against 9 binding energies of H, O and small molecules on Ru, Rh and Ir, derived from measurements, the mean absolute error was 0.33 eV (29% of the mean size) in rev-vdW-DF2, 0.49 (43%) in r²SCAN+rVV10, 0.33 (29%) in optB88-vdW and 0.29 (25%) in RPBE. In rev-vdW-DF2, all of them were too strong. RPBE's error is mostly that of NH₃ and two alkanes, which it binds too weakly or not at all. In rev-vdW-DF2, 7 differences between them of over 0.2 eV (0.61 on average) were 25% off, and 100% had the right sign. So rev-vdW-DF2 missed our pass mark (0.2 eV and 25%, with differences under 50% off and 85% right in sign). Trends between faces are barely tested. No measured case had a halogen, a precursor or a large ligand, or was on Mo or a compound."], "members": [{"member": "CoSi(100)", "rev-vdW-DF2": 0.29, "r²SCAN+rVV10": 0.26, "optB88-vdW": 0.37, "RPBE": 0.63}, {"member": "Cu(111)", "rev-vdW-DF2": 0.65, "r²SCAN+rVV10": 0.49, "optB88-vdW": 0.74, "RPBE": 0.98}, {"member": "NiAl(100)", "rev-vdW-DF2": -0.14, "r²SCAN+rVV10": -0.12, "optB88-vdW": -0.2, "RPBE": 0.02}, {"member": "NiAl(110)", "rev-vdW-DF2": 0.5, "r²SCAN+rVV10": 0.32, "optB88-vdW": 0.64, "RPBE": 0.83}, {"member": "Ni₂Al₃(10-11)", "rev-vdW-DF2": -0.14, "r²SCAN+rVV10": -0.11, "optB88-vdW": -0.19, "RPBE": 0.08}, {"member": "δ-Ni₂Si(100)", "rev-vdW-DF2": 0.19, "r²SCAN+rVV10": 0.11, "optB88-vdW": 0.34, "RPBE": 0.17}, {"member": "θ-CuAl₂(101)", "rev-vdW-DF2": 0.27, "r²SCAN+rVV10": 0.09, "optB88-vdW": 0.29, "RPBE": 0.47}], "agreement": {"margin": 0.05, "all methods but RPBE": {"on_each_member's_sign": {"agree": 7, "disagree": 0}, "on_each_pair's_order": {"agree": 17, "disagree": 0, "too_close_to_tell": 4}}, "all methods": {"on_each_member's_sign": {"agree": 5, "disagree": 1, "too_close_to_tell": 1}, "on_each_pair's_order": {"agree": 17, "disagree": 0, "too_close_to_tell": 4}}, "r²SCAN+rVV10 against rev-vdW-DF2": {"on_each_member's_sign": {"agree": 7, "disagree": 0}, "on_each_pair's_order": {"agree": 18, "disagree": 0, "too_close_to_tell": 3}, "mean_difference": -0.0829, "mean_absolute_difference_as_percent_of_the_mean_size": 31.2, "mean_absolute_difference_in_changes_between_members_as_percent_of_their_mean_size": 30.9}, "optB88-vdW against rev-vdW-DF2": {"on_each_member's_sign": {"agree": 7, "disagree": 0}, "on_each_pair's_order": {"agree": 17, "disagree": 0, "too_close_to_tell": 4}, "mean_difference": 0.0529, "mean_absolute_difference_as_percent_of_the_mean_size": 27.1, "mean_absolute_difference_in_changes_between_members_as_percent_of_their_mean_size": 28.8}, "RPBE against rev-vdW-DF2": {"on_each_member's_sign": {"agree": 5, "disagree": 1, "too_close_to_tell": 1}, "on_each_pair's_order": {"agree": 19, "disagree": 0, "too_close_to_tell": 2}, "mean_difference": 0.223, "mean_absolute_difference_as_percent_of_the_mean_size": 73.4, "mean_absolute_difference_in_changes_between_members_as_percent_of_their_mean_size": 41.3}}}, {"quantity": "the barrier, as the rise from the reactants to the highest of them, the top and the products, in eV", "methods_and_checks": ["Plane-wave PAW DFT. rev-vdW-DF2 made the structures and vibrations, from starts that learned potentials proposed, and r²SCAN+rVV10, optB88-vdW and RPBE are single points on those structures. optB88-vdW is close kin to rev-vdW-DF2, so their agreement shows little, and RPBE has no dispersion, so it binds large fragments too weakly. A star marks what is adsorbed. Each fragment is alone in its cell on a clean face, where a film that grows is crowded and rough. Energies are electronic, with no zero-point energy unless they say so. Against 15 barriers of small molecules on Ru, Rh, Ir and NiAl, derived from measurements (three are those of functionals that match molecular beams, one of them RPBE), the mean absolute error was 0.41 eV (46% of the mean size) in rev-vdW-DF2, 0.50 (55%) in r²SCAN+rVV10, 0.35 (39%) in optB88-vdW and 0.16 (18%) in RPBE. On average rev-vdW-DF2 put the 7 from the gas 0.56 eV (77%) too low, the 5 splittings on the surface 0.29 eV (31%) too low and the 3 recombinations 0.28 eV (22%) too high. In rev-vdW-DF2, 29 differences between them of over 0.2 eV (0.87 on average) were 58% off, and 86% had the right sign. So rev-vdW-DF2 missed our pass mark (0.2 eV and 25%, with differences under 50% off and 85% right in sign). RPBE met it. Trends between faces are barely tested. No measured case had a halogen, a precursor or a large ligand, or was on Mo or a silicide."], "members": [{"member": "CoSi(100)", "rev-vdW-DF2": 0.89, "r²SCAN+rVV10": 0.89, "optB88-vdW": 0.97, "RPBE": 1.09}, {"member": "Cu(111)", "rev-vdW-DF2": 1.07, "r²SCAN+rVV10": 1.08, "optB88-vdW": 1.12, "RPBE": 1.2}, {"member": "NiAl(100)", "rev-vdW-DF2": 0.63, "r²SCAN+rVV10": 0.64, "optB88-vdW": 0.63, "RPBE": 1.07}, {"member": "NiAl(110)", "rev-vdW-DF2": 1.2, "r²SCAN+rVV10": 1.16, "optB88-vdW": 1.33, "RPBE": 1.72}, {"member": "Ni₂Al₃(10-11)", "rev-vdW-DF2": 1.07, "r²SCAN+rVV10": 1.09, "optB88-vdW": 1.06, "RPBE": 1.61}, {"member": "δ-Ni₂Si(100)", "rev-vdW-DF2": 0.95, "r²SCAN+rVV10": 0.83, "optB88-vdW": 1.12, "RPBE": 0.93}, {"member": "θ-CuAl₂(101)", "rev-vdW-DF2": 1.4, "r²SCAN+rVV10": 1.29, "optB88-vdW": 1.43, "RPBE": 1.51}], "agreement": {"margin": 0.05, "all methods but RPBE": {"on_each_member's_sign": {"agree": 7, "disagree": 0}, "on_each_pair's_order": {"agree": 17, "disagree": 2, "too_close_to_tell": 2}}, "all methods": {"on_each_member's_sign": {"agree": 7, "disagree": 0}, "on_each_pair's_order": {"agree": 13, "disagree": 6, "too_close_to_tell": 2}}, "r²SCAN+rVV10 against rev-vdW-DF2": {"on_each_member's_sign": {"agree": 7, "disagree": 0}, "on_each_pair's_order": {"agree": 19, "disagree": 1, "too_close_to_tell": 1}, "mean_difference": -0.0329, "mean_absolute_difference_as_percent_of_the_mean_size": 4.3, "mean_absolute_difference_in_changes_between_members_as_percent_of_their_mean_size": 23.3}, "optB88-vdW against rev-vdW-DF2": {"on_each_member's_sign": {"agree": 7, "disagree": 0}, "on_each_pair's_order": {"agree": 18, "disagree": 1, "too_close_to_tell": 2}, "mean_difference": 0.0643, "mean_absolute_difference_as_percent_of_the_mean_size": 6.5, "mean_absolute_difference_in_changes_between_members_as_percent_of_their_mean_size": 27.9}, "RPBE against rev-vdW-DF2": {"on_each_member's_sign": {"agree": 7, "disagree": 0}, "on_each_pair's_order": {"agree": 15, "disagree": 4, "too_close_to_tell": 2}, "mean_difference": 0.274, "mean_absolute_difference_as_percent_of_the_mean_size": 27.2, "mean_absolute_difference_in_changes_between_members_as_percent_of_their_mean_size": 92.1}}}]}